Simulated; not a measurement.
{"reaction": "[Ce(C₂O₄)(H₂O)₆]²⁺ + H₂O + e⁻ ⇌ [Ce(C₂O₄)(H₂O)₇]⁺", "what": "Reduction of Ce(IV) with 1 × oxalate, at a net charge of +2, to Ce(III), with no proton", "ligand": {"name": "oxalate", "as_a_neutral_molecule": "C₂H₂O₄", "SMILES_without_its_movable_protons,_and_with_its_donors_numbered": "[O-:1]C(=[O:2])C([O-:3])=[O:4]"}, "about": "An equilibrium in water at 25 °C and infinite dilution, of the sort that decides what wet etches, cleans and polishes dissolve and keep in solution. A complex here has one central atom, and is given in its lowest form found, with whatever number of bound waters that has. Ions and ligands are crossed to fill series, so many of these species would really precipitate, polymerise or react further, or form too slowly to be seen, and none of that is considered.", "series": ["Reduction of M(IV) with 1 × oxalate, at a net charge of +2, to M(III), with no proton", "Reduction of Ce(IV) with 1 × L, at a net charge of +2, to Ce(III), with no proton", "Reduction of Ce(IV) with n × oxalate, at a net charge of +4 − 2n, to Ce(III), with no proton", "Reduction of Ce(IV) with 1 × oxalate, at a net charge of q, to Ce(III), with no proton"], "method": {"solvent": "There are two models of the water, both inside a continuum. The fuller one gives each solute 12 explicit outer waters, beyond any that are bound to its centre. The other has no outer waters. The continuum has no hydrogen bonds, and hydrates small or highly charged ions too weakly, so without outer waters a reaction that neutralises charge is often too favourable by many powers of ten.", "structures": "The learned potential OrbMol-v2, with a cheap continuum and corrections from DFT, searched the number of bound waters, the donors, the protons' places, the shape and the conformation. The lowest forms were then relaxed in B3LYP-D4 by PySCF, in C-PCM water with SMD's radii, with def2-SVP on H to F, def2-TZVP on heavier atoms (less the main groups' f functions), and diffuse functions on N, chalcogens and halogens. They were ranked by their free energy in ωB97M-V, the main method, less 8 kJ/mol for each bound water, which is our estimate of its gain from outer waters. The lowest was given outer waters, as were any close second and any likely form with one or two more bound waters, which may last only among outer ones. The lowest of those was then taken, by that method and the potential's vibrations, or by DFT's own where those were in doubt. It's used in every method. The model with no outer waters uses the form from which that cluster was begun, which needn't be its own lowest. Except under its clusters, a species is described below as it is with no outer waters.", "outer_waters": "The learned potential searched about 250 arrangements of the outer waters on that form, and B3LYP-D4 relaxed the whole of the likeliest cluster in which the solute keeps its protons and ligands. Its vibrations are from one-sided differences of DFT's forces, less the potential's estimate of their anharmonic error. A solute X has the chemical potential of X(H₂O)₁₂, less that of (H₂O)₁₂ at a twelfth of the liquid's concentration. One minimum so stands for the liquid's many arrangements. Bound waters may come off as it relaxes, which leaves more than 12 outer ones, and those further ones are subtracted at water's own chemical potential. The solute's conformation isn't searched again among the waters, so it may keep an inner hydrogen bond that they would really open. A free ligand, or an ion with only water's ligands, usually has the mean of two or three independent searches. Any CCSD(T) value with outer waters is ωB97M-V's, plus what CCSD(T) changes in the reaction without them, in which each proton is for this counted as H₃O⁺ less H₂O. There is none if a species has another form among the waters.", "free_energies": "All methods share the terms for nuclear motion: a rigid rotor with B3LYP-D4's unscaled harmonic vibrations, from differences of its forces, with Grimme's free-rotor entropy for modes under about 100 cm⁻¹. Small imaginary wavenumbers, which waters' nearly free turns often give, count as real. The terms include the spin's multiplicity and the symmetry number, which for a complex and its clusters is that of its donors on the nearest ideal polyhedron, halved if it's chiral and its ligand isn't. A linear complex has the whole molecule's, if that is larger. Other forms, conformers and orbital degeneracy aren't counted. Solutes are at 1 mol/L, and water is the pure liquid.", "stand_ins": "So it searched again, with a closed-shell element standing in for the centre, for the forms and outer waters of [Ce(C₂O₄)(H₂O)₆]²⁺, and for the forms and outer waters of [Ce(C₂O₄)(H₂O)₇]⁺. DFT relaxed both results with the real element, and the second was taken if it was clearly lower or a new form.", "energies": "Final energies are single points by PySCF, in the def2-TZVPD basis with density fitting, in SMD's continuum of water at 25 °C, with SMD18's radii for Br and I and at least 2 Å for each metal. Elements past Kr have def2's scalar-relativistic core potentials, and there is no other relativity, no spin–orbit coupling and no counterpoise correction. The second continuum is C-PCM, with 1.2 times the van der Waals radii (1.32 Å for H, and at least 2.4 Å for metals) and no surface tensions. The values in a vacuum are on the same structures. There most ions with two or more negative charges don't bind their last electrons, which only the basis holds in. Ce has def2-TZVP, with no diffuse functions. Open shells are unrestricted. Several fillings of the centre's open shell were tried where its levels lie close. ", "water": "With outer waters, a water molecule's chemical potential is the step from (H₂O)₁₂ to (H₂O)₁₃, by the means of about 16 searches of each. Without them, it's that of one molecule in the continuum, at 55.34 mol/L.", "protons": "With outer waters, the proton's chemical potential is calculated, as the step from (H₂O)₁₂ to H⁺(H₂O)₁₂. Without them it isn't calculated: its hydration free energy is −1112.5 kJ/mol, which Tissandier and colleagues derived from measurements (as given by Kelly, Cramer and Truhlar, J. Phys. Chem. B 111, 408).", "electrons": "The electron is at the standard hydrogen electrode, with H₂ gas at 1 bar calculated in the same method.", "properties": "Charges, spins and Wiberg's bond orders are of ωB97M-V's orbitals in SMD, in intrinsic atomic orbitals that are built on the free atoms' Hartree–Fock orbitals. The frontier levels are that calculation's too, where the lowest empty one is often a diffuse state, and the dipole is about the centre of mass.", "tests": "Of 464 species that were searched again with twice the starts, 13 came out over 14 kJ/mol lower with outer waters, which is 2.5 powers of ten in a constant, and 13 as much higher. The largest fall was 25 kJ/mol. Of 925 searches of outer waters on ions that had several, 1 ended over 25 kJ/mol above their middle one, or the lower of two. Such a stray is left out, but wouldn't be noticed in a complex with a ligand, which nearly always has only one. In 189 reactions with no outer waters, ωB97M-V/def2-QZVPPD was 2.9 kJ/mol from the main method on average (4.2% of their free energies' mean size). In 189 reactions with no outer waters, ωB97M-V by Psi4 was 0.9 kJ/mol from the main method on average (1.3% of their free energies' mean size).", "runs": "The runs below include those on rival forms, whose warnings needn't apply to the forms that are used."}, "results": [{"model": "with 12 outer waters", "equation": "[Ce(C₂O₄)(H₂O)₆]²⁺ + H₂O + e⁻ ⇌ [Ce(C₂O₄)(H₂O)₇]⁺", "known_error": "Against 76 potentials that were measured, or follow from measured constants, ωB97M-V's values with 12 outer waters were 0.20 V off on average (34% of their mean size), with a mean error of +0.12. The other methods' average misses were: PBE0-D3(BJ) 0.19, r²SCAN-D4 0.31, CCSD(T) 0.08 (on 12). Between like-charged cases that differ only in the ion or the ligand, the 104 changes were off by 35% of their measured mean size, and 96% of the 83 of 0.2 V or more had the right sign. Within one oxidation state, the 46 changes were off by 14% of their measured mean size, and 100% of the 35 of 0.2 V or more had the right sign. The check of ωB97M-V, whose marks were 0.3 V, 50% and 85%, was passed. For the 13 with this case's charges, the mean error was +0.08, with a standard deviation of 0.17. For the 3 with this ion, the mean error was +0.38. Too few have this ligand to give an error for those.", "scatter": "Independent searches of one solute's outer waters scatter by about 6 kJ/mol, which here is a standard deviation of about 0.08 in the value.", "standard potential against the hydrogen electrode, in V": {"ωB97M-V": 1.78, "PBE0-D3(BJ)": 1.71, "r²SCAN-D4": 0.73}, "agreement": "The 3 methods agree in sign, and span 1.05, or 59% of ωB97M-V's value. They share the structures and the model of the water, whose errors aren't in that spread."}, {"model": "with no outer waters", "equation": "[Ce(C₂O₄)(H₂O)₆]²⁺ + H₂O + e⁻ ⇌ [Ce(C₂O₄)(H₂O)₇]⁺", "known_error": "Against 76 potentials that were measured, or follow from measured constants, ωB97M-V's values with no outer waters were 0.47 V off on average (83% of their mean size), with a mean error of +0.43. The other methods' average misses were: PBE0-D3(BJ) 0.36, r²SCAN-D4 0.27, LC-ωPBE-D3(BJ) 0.44, CCSD(T) 0.29 (on 12). Between like-charged cases that differ only in the ion or the ligand, the 104 changes were off by 29% of their measured mean size, and 99% of the 83 of 0.2 V or more had the right sign. Within one oxidation state, the 46 changes were off by 18% of their measured mean size, and 100% of the 35 of 0.2 V or more had the right sign. The check of ωB97M-V, whose marks were 0.3 V, 50% and 85%, was missed. For the 13 with this case's charges, the mean error was +0.54, with a standard deviation of 0.17. For the 3 with this ion, the mean error was +0.79. Too few have this ligand to give an error for those.", "standard potential against the hydrogen electrode, in V": {"ωB97M-V": 2.18, "PBE0-D3(BJ)": 1.9, "r²SCAN-D4": 0.99, "LC-ωPBE-D3(BJ)": 2.39}, "agreement": "The 4 methods agree in sign, and span 1.40, or 64% of ωB97M-V's value. They share the structures and the model of the water, whose errors aren't in that spread.", "in_another_continuum": {"ωB97M-V in C-PCM": 2.65}}], "free_energy's_parts_kJ_per_mol, with H₂ as the reductant": {"ωB97M-V energy in a vacuum": 290.4, "ωB97M-V SMD solvation": 615.5, "the protons' cited hydration": -1112.5, "B3LYP-D4 nuclear motion, with spin and symmetry": -3.3, "total with no outer waters": -209.9, "ωB97M-V change to the model with outer waters": 37.8, "total with 12 outer waters": -172.2}, "species": [{"species": "[Ce(C₂O₄)(H₂O)₆]²⁺", "spin": "singlet", "coordination_number": 8, "shape": "square antiprismatic", "bonds_to_the_centre": [{"donor": "carboxyl O of C₂O₄", "B3LYP-D4_lengths_Å": [2.251, 2.256], "ωB97M-V_bond_orders": [0.78, 0.77]}, {"donor": "H₂O", "B3LYP-D4_lengths_Å": [2.447, 2.459, 2.476, 2.477, 2.477, 2.48], "ωB97M-V_bond_orders": [0.43, 0.42, 0.4, 0.41, 0.4, 0.4]}], "ωB97M-V_charges_e": {"Ce": 1.55, "C₂O₄": -1.0, "H₂O, on average": 0.24}, "most_positive_proton": {"on": "O", "ωB97M-V_charge_e": 0.443, "B3LYP-D4_bond_length_Å": 0.972}, "ωB97M-V_levels_eV": {"highest filled": -10.382, "lowest empty": -2.816}, "ωB97M-V_dipole_D": 31.68, "ωB97M-V_SMD_solvation_energy_kJ_per_mol": -1177.1, "B3LYP-D4_zero_point_energy_kJ_per_mol": 445.2, "symmetry_number": 1, "searched": {"relaxations by the learned potential": 880, "constitutions ranked by DFT": 118, "forms that DFT began to relax": 26}, "other_forms": [{"form": "[Ce(C₂HO₄)(OH)(H₂O)₆]²⁺", "spin": "singlet", "shape": "dodecahedral", "donors": {"carboxyl O of C₂HO₄": 1, "H₂O": 6, "OH": 1}, "the_ligands'_movable_protons_are_on": {"carboxyl O": 1}, "free_energy_above_it_with_no_outer_waters_kJ_per_mol": {"ωB97M-V": 13.5, "PBE0-D3(BJ)": 18.1, "r²SCAN-D4": 22.2, "LC-ωPBE-D3(BJ)": 14.1}}, {"form": "[Ce(C₂HO₄)(OH)(H₂O)₆]²⁺", "spin": "singlet", "shape": "tricapped trigonal prismatic", "donors": {"carboxyl O of C₂HO₄": 2, "H₂O": 6, "OH": 1}, "the_ligands'_movable_protons_are_on": {"carboxyl O": 1}, "free_energy_above_it_with_no_outer_waters_kJ_per_mol": {"ωB97M-V": 16.7, "PBE0-D3(BJ)": 28.0, "r²SCAN-D4": 25.1, "LC-ωPBE-D3(BJ)": 21.1}}], "B3LYP-D4_harmonic_wavenumbers_cm⁻¹": "29i 41 46 49 68 79 94 104 107 113 118 122 129 136 144 150 153 168 176 185 212 237 241 251 262 272 286 298 318 335 339 355 358 370 379 477 490 502 505 508 512 516 517 572 756 844 879 1229 1332 1551 1560 1560 1562 1564 1565 1713 1732 3726 3731 3732 3732 3734 3736 3807 3811 3812 3812 3815 3817", "B3LYP-D4_atoms_Å": "Ce 0.000 0.000 0.000; O -2.097 -2.293 -3.037; C -1.724 -1.493 -2.196; O -0.631 -1.561 -1.502; C -2.565 -0.225 -1.838; O -1.994 0.492 -0.920; O -3.626 0.017 -2.386; O 1.562 0.637 1.814; O 0.496 -2.169 1.085; O -0.426 2.332 0.727; O -1.478 -0.289 1.929; O 2.280 -0.572 -0.782; O 0.680 1.342 -1.946; H 2.241 -0.018 2.048; H 1.142 0.899 2.651; H 1.173 -2.178 1.783; H 0.716 -2.901 0.485; H -1.021 2.838 0.148; H 0.355 2.894 0.863; H -1.977 0.498 2.205; H -1.095 -0.668 2.739; H 2.706 -1.279 -0.268; H 2.337 -0.848 -1.713; H 1.547 1.778 -1.908; H 0.046 2.023 -2.227", "forms_compared_with_outer_waters": {"about": "Each is from its own search, and as DFT left it. Their free energies are by ωB97M-V and the learned potential's vibrations, and are unsure by about 10 kJ/mol. ", "forms": [{"form": "[Ce(C₂O₄)(H₂O)₆]²⁺", "spin": "singlet", "shape": "square antiprismatic", "donors": {"carboxyl O of C₂O₄": 2, "H₂O": 6}, "free_energy_kJ_per_mol": 0}, {"form": "[Ce(C₂HO₄)(OH)(H₂O)₆]²⁺", "spin": "singlet", "shape": "dodecahedral", "donors": {"carboxyl O of C₂HO₄": 1, "H₂O": 6, "OH": 1}, "the_ligands'_movable_protons_are_on": {"carboxyl O": 1}, "free_energy_kJ_per_mol": 41}]}, "its_clusters_with_outer_waters": [{"hydrogen_bonds_given_to_the_outer_waters": 11, "hydrogen_bonds_taken_from_them": 4, "ωB97M-V_charge_on_them_e": 0.66, "B3LYP-D4_bonds_to_the_centre_Å": {"carboxyl O of C₂O₄": [2.31, 2.329], "H₂O": [2.379, 2.412, 2.416, 2.445, 2.457, 2.507]}, "ωB97M-V_chemical_potential_less_that_with_no_outer_waters_kJ_per_mol": -48.4}], "the_first_cluster's_B3LYP-D4_atoms_Å": "Ce 0.000 0.000 0.000; O -1.904 -1.496 -3.687; C -1.591 -0.934 -2.647; O -0.566 -1.206 -1.910; C -2.439 0.240 -2.071; O -1.965 0.717 -0.981; O -3.452 0.629 -2.652; O 1.291 0.071 2.037; O 0.177 -2.409 0.671; O -0.373 2.187 1.028; O -1.745 -0.476 1.545; O 2.263 -0.702 -0.652; O 0.708 1.585 -1.681; H 2.226 0.409 2.020; H 0.822 0.547 2.771; H 0.001 -2.522 1.636; H 1.057 -2.784 0.505; H -1.159 2.689 0.696; H 0.432 2.775 0.930; H -2.351 0.276 1.816; H -1.496 -1.006 2.337; H 2.815 -1.202 0.016; H 2.240 -1.250 -1.486; H 1.621 1.899 -1.523; H 0.131 2.398 -1.795; O -2.587 3.528 0.259; H -2.742 4.434 0.621; H -3.350 3.314 -0.341; O 3.396 1.790 -0.702; H 3.153 0.838 -0.803; H 4.121 1.961 -1.322; O -0.865 3.694 -1.984; H -0.380 4.533 -1.991; H -1.450 3.739 -1.194; O 1.841 3.633 0.747; H 2.268 3.809 1.599; H 2.458 3.037 0.270; O 3.893 -1.811 1.143; H 3.456 -2.358 1.814; H 4.052 -0.948 1.584; O -2.978 6.051 1.261; H -2.247 6.652 1.042; H -3.031 6.076 2.229; O -0.665 -2.279 3.278; H -0.034 -1.996 3.959; H -1.185 -2.990 3.685; O -0.170 1.581 3.736; H -0.926 1.097 4.102; H -0.487 1.939 2.878; O -3.380 1.537 2.122; H -3.282 1.868 3.028; H -3.123 2.291 1.543; O 3.872 0.863 1.912; H 3.911 1.370 1.072; H 4.262 1.427 2.596; O 1.868 -2.111 -2.888; H 2.028 -3.064 -2.804; H 0.908 -1.994 -2.715; O -4.577 2.864 -1.450; H -4.229 2.047 -1.880; H -5.390 2.587 -1.000"}, {"species": "[Ce(C₂O₄)(H₂O)₇]⁺", "spin": "doublet", "spins_tried": ["doublet"], "ωB97M-V_⟨S²⟩": 0.75, "coordination_number": 9, "shape": "capped square antiprismatic", "bonds_to_the_centre": [{"donor": "carboxyl O of C₂O₄", "B3LYP-D4_lengths_Å": [2.449, 2.495], "ωB97M-V_bond_orders": [0.42, 0.39]}, {"donor": "H₂O", "B3LYP-D4_lengths_Å": [2.617, 2.619, 2.63, 2.632, 2.634, 2.636, 2.641], "ωB97M-V_bond_orders": [0.28, 0.28, 0.27, 0.27, 0.27, 0.27, 0.27]}], "ωB97M-V_charges_e": {"Ce": 1.43, "C₂O₄": -1.49, "H₂O, on average": 0.15}, "ωB97M-V_spin_on_the_centre": 1.01, "most_positive_proton": {"on": "O", "ωB97M-V_charge_e": 0.426, "B3LYP-D4_bond_length_Å": 0.971}, "ωB97M-V_levels_eV": {"highest filled": -8.804, "lowest empty": 0.323}, "ωB97M-V_dipole_D": 29.36, "ωB97M-V_SMD_solvation_energy_kJ_per_mol": -592.4, "B3LYP-D4_zero_point_energy_kJ_per_mol": 500.9, "symmetry_number": 1, "searched": {"relaxations by the learned potential": 1317, "constitutions ranked by DFT": 162, "forms that DFT began to relax": 37}, "other_forms": [{"form": "[Ce(C₂O₄)(H₂O)₆]⁺", "spin": "doublet", "shape": "dodecahedral", "donors": {"carboxyl O of C₂O₄": 2, "H₂O": 6}, "free_energy_above_it_with_no_outer_waters_kJ_per_mol": {"ωB97M-V": -0.6, "PBE0-D3(BJ)": -6.7, "r²SCAN-D4": 3.6, "LC-ωPBE-D3(BJ)": -8.1}}, {"form": "[Ce(C₂O₄)(H₂O)₅]⁺", "spin": "doublet", "shape": "capped trigonal prismatic", "donors": {"carboxyl O of C₂O₄": 2, "H₂O": 5}, "free_energy_above_it_with_no_outer_waters_kJ_per_mol": {"ωB97M-V": 4.1, "PBE0-D3(BJ)": -6.9, "r²SCAN-D4": 8.9, "LC-ωPBE-D3(BJ)": -8.8}}], "B3LYP-D4_harmonic_wavenumbers_cm⁻¹": "60i 30 40 41 51 62 67 70 82 88 93 98 100 110 115 118 126 129 132 146 152 166 176 182 188 195 202 204 220 227 230 243 281 298 305 311 319 329 336 345 387 389 391 394 413 420 427 477 500 574 769 864 895 1329 1442 1560 1562 1563 1568 1570 1570 1572 1644 1648 3750 3755 3756 3758 3759 3760 3762 3832 3835 3835 3838 3838 3839 3842", "B3LYP-D4_atoms_Å": "Ce 0.000 0.000 0.000; O 0.415 1.303 -2.032; C 1.275 2.242 -2.101; O 1.532 2.919 -3.106; C 2.052 2.531 -0.764; O 2.902 3.435 -0.746; O 1.731 1.784 0.215; O 2.405 -1.006 -0.362; O -0.081 -1.712 -1.978; O -2.022 -0.640 1.562; O -1.121 2.232 0.822; O 0.890 0.252 2.450; O 0.196 -2.429 1.018; O -2.326 0.343 -1.192; H 3.048 -0.286 -0.462; H 2.482 -1.533 -1.173; H -0.744 -2.415 -1.882; H -0.271 -1.300 -2.835; H -2.720 0.034 1.570; H -1.766 -0.746 2.491; H -1.958 2.411 0.363; H -0.558 2.999 0.633; H 1.240 -0.566 2.838; H 1.644 0.864 2.416; H -0.585 -2.996 0.921; H 0.937 -2.955 0.677; H -2.820 -0.477 -1.349; H -2.198 0.731 -2.072", "forms_compared_with_outer_waters": {"about": "Each is from its own search, and as DFT left it. Their free energies are by ωB97M-V and B3LYP-D4's vibrations, since the learned potential's were in doubt here.", "forms": [{"form": "[Ce(C₂O₄)(H₂O)₇]⁺", "spin": "doublet", "shape": "capped square antiprismatic", "donors": {"carboxyl O of C₂O₄": 2, "H₂O": 7}, "free_energy_kJ_per_mol": 0}, {"form": "[Ce(C₂O₄)(H₂O)₆]⁺", "spin": "doublet", "shape": "square antiprismatic", "donors": {"carboxyl O of C₂O₄": 2, "H₂O": 6}, "free_energy_kJ_per_mol": 9}]}, "its_clusters_with_outer_waters": [{"hydrogen_bonds_given_to_the_outer_waters": 14, "hydrogen_bonds_taken_from_them": 10, "ωB97M-V_charge_on_them_e": 0.25, "B3LYP-D4_bonds_to_the_centre_Å": {"carboxyl O of C₂O₄": [2.503, 2.534], "H₂O": [2.563, 2.633, 2.667, 2.669, 2.677, 2.678, 2.679]}, "ωB97M-V_chemical_potential_less_that_with_no_outer_waters_kJ_per_mol": -8.6}], "the_first_cluster's_B3LYP-D4_atoms_Å": "Ce 0.000 0.000 0.000; O 0.373 1.352 -2.073; C 1.138 2.367 -2.103; O 1.193 3.209 -3.016; C 2.050 2.527 -0.852; O 3.100 3.188 -0.937; O 1.638 1.924 0.188; O 2.523 -0.717 -0.534; O -0.002 -1.697 -2.058; O -2.040 -0.752 1.565; O -1.273 2.189 0.722; O 0.789 0.250 2.426; O 0.298 -2.486 0.926; O -2.345 0.137 -1.287; H 3.235 -0.067 -0.335; H 2.662 -1.012 -1.467; H -0.474 -2.523 -1.795; H -0.510 -1.307 -2.798; H -2.602 -0.004 1.887; H -1.691 -1.196 2.370; H -1.680 2.645 -0.057; H -0.679 2.833 1.174; H 0.418 -0.450 2.998; H 1.775 0.162 2.510; H -0.171 -3.125 0.344; H 1.238 -2.769 0.989; H -2.886 -0.648 -1.057; H -2.155 0.061 -2.249; O -1.300 -3.786 -0.895; H -2.180 -3.388 -0.677; H -1.458 -4.703 -1.161; O -1.440 3.609 -3.807; H -1.533 4.549 -4.022; H -0.478 3.482 -3.630; O -0.521 -2.024 3.461; H -0.656 -2.706 4.135; H -0.192 -2.476 2.648; O 2.522 -1.671 -3.084; H 2.938 -2.542 -3.172; H 1.584 -1.852 -2.833; O -2.730 2.946 -1.433; H -2.271 3.194 -2.271; H -2.831 1.974 -1.480; O -3.347 1.506 2.335; H -2.654 1.915 1.758; H -4.187 1.670 1.880; O 4.533 1.060 0.300; H 5.452 0.955 0.011; H 4.240 1.933 -0.039; O 3.019 -2.650 1.258; H 2.975 -2.015 0.497; H 3.640 -3.345 0.994; O -1.233 0.088 -3.788; H -0.604 0.743 -3.397; H -1.493 0.417 -4.660; O -3.405 -2.223 -0.216; H -4.313 -2.463 0.024; H -3.008 -1.784 0.580; O 3.484 -0.154 2.617; H 3.471 -1.084 2.313; H 3.901 0.333 1.873; O 0.656 3.688 2.036; H 0.700 3.389 2.957; H 1.235 3.069 1.539"}], "run_times": ["a search by a learned potential (OrbMol-v2, with a cheap continuum), with single points by B3LYP-D4 in C-PCM water in PySCF, 2 runs (25 to 34 atoms): 796 to 991 s each on 16 vCPUs (Intel Xeon).", "relaxation of the likeliest forms by B3LYP-D4 in C-PCM water, in PySCF, 10 runs (25 to 34 atoms): 1,384 to 3,879 s each on 16 vCPUs (AMD EPYC, Intel Xeon).", "a search by a learned potential (OrbMol-v2, with a cheap continuum), with single points and forces by B3LYP-D4 in C-PCM water in PySCF, 4 runs (28 to 34 atoms): 1,137 to 3,487 s each on 16 vCPUs (AMD EPYC, Intel Xeon).", "a search by a learned potential (OrbMol-v2, with a cheap continuum and a closed-shell stand-in for the centre), with single points and forces by B3LYP-D4 in C-PCM water in PySCF, 3 runs (31 atoms): 1,756 to 3,677 s each on 16 vCPUs (AMD EPYC).", "a search by a learned potential (OrbMol-v2, with a cheap continuum), with single points by B3LYP-D4 in C-PCM water in PySCF (3 atoms): 18 s on 8 vCPUs (AMD EPYC).", "relaxation of the likeliest forms by B3LYP-D4 in C-PCM water, in PySCF (3 atoms): 17 s on 4 vCPUs (AMD EPYC).", "vibrations by B3LYP-D4 in C-PCM water, in PySCF, 2 runs (2 to 3 atoms): 5 to 7 s each on 4 vCPUs (AMD EPYC).", "def2-TZVPD single points in PySCF, in four functionals in SMD water, and in ωB97M-V also in C-PCM and a vacuum, 7 runs (2 to 19 atoms): 5 to 1,448 s each on 4 vCPUs (AMD EPYC, Intel Xeon).", "def2-TZVPD single points in PySCF, in four functionals in SMD water, and in ωB97M-V also in C-PCM and a vacuum, 20 runs (22 to 34 atoms): 725 to 2,511 s each on 8 vCPUs (AMD EPYC, Intel Xeon).", "vibrations by B3LYP-D4 in C-PCM water, in PySCF, 4 runs (25 to 28 atoms): 967 to 1,617 s each on 32 vCPUs (AMD EPYC, Intel Xeon).", "vibrations by B3LYP-D4 in C-PCM water, in PySCF, 2 runs (22 to 25 atoms): 1,243 to 1,875 s each on 16 vCPUs (AMD EPYC).", "a search for forms with more bound waters by a learned potential (OrbMol-v2, with a cheap continuum), with single points by B3LYP-D4 in C-PCM water in PySCF (31 atoms): 204 s on 8 vCPUs (AMD EPYC).", "a search of outer waters by a learned potential (OrbMol-v2, with a cheap continuum), 4 runs (61 to 64 atoms): 1,548 to 2,336 s each on 32 vCPUs (AMD EPYC).", "relaxation with outer waters by B3LYP-D4 in C-PCM water, in PySCF, 8 runs (61 to 64 atoms): 1,515 to 6,135 s each on 32 vCPUs (AMD EPYC, Intel Xeon).", "a search of outer waters by a learned potential (OrbMol-v2, with a cheap continuum), with a closed-shell stand-in for the centre, 4 runs (61 to 64 atoms): 1,427 to 2,567 s each on 32 vCPUs (AMD EPYC, Intel Xeon).", "def2-TZVPD single points in PySCF, in three functionals in SMD water, 4 runs (61 to 64 atoms): 1,495 to 2,094 s each on 32 vCPUs (AMD EPYC, Intel Xeon).", "vibrations with outer waters by B3LYP-D4 in C-PCM water, in PySCF, 17 runs (61 to 64 atoms): 2,471 to 6,839 s each on 32 vCPUs (AMD EPYC, Intel Xeon).", "a search by a learned potential (OrbMol-v2, with a cheap continuum and a closed-shell stand-in for the centre), with single points by B3LYP-D4 in C-PCM water in PySCF (31 atoms): 1,025 s on 32 vCPUs (AMD EPYC).", "relaxation by B3LYP-D4 in C-PCM water, in PySCF (2 atoms): 17 s on 4 vCPUs (AMD EPYC)."]}